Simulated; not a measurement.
{"formula": "Ru2VSi", "space_group": "Fm-3m", "property": "relaxed structure and ground state", "method": {"name": "revPBE+D3", "program": "dft", "in_general": "The crystal is relaxed with density functional theory in a plane-wave PAW code, using revPBE+D3, with spin. That is revPBE, a GGA functional, with the D3(BJ) correction for dispersion forces. DFT starts from a learned potential's guess (PET-MAD or PET-OMat) where that lies near the starting structure, and from the starting structure too where the guess goes far. A few collinear magnetic orders are tried wherever a moment survives, and the relaxation keeps the starting symmetry unless such an order lowers it. All this is at 0 K, for perfectly ordered crystals, without zero-point energy, spin–orbit coupling or a Hubbard U."}, "structure": {"cell": {"a": 5.84}, "sites": [["Ru", "8c", 0.25, 0.25, 0.25], ["V", "4a", 0, 0, 0], ["Si", "4b", 0.5, 0.5, 0.5]], "relaxed_in": "revPBE+D3", "starting_structure": "a calculated one from the Materials Project", "before_relaxation": {"space_group": "Fm-3m", "cell": {"a": 5.907}, "sites": [["Ru", "8c", 0.25, 0.25, 0.25], ["V", "4a", 0, 0, 0], ["Si", "4b", 0.5, 0.5, 0.5]]}}, "values": {"volume_Å3_per_atom": 12.45, "density_g_per_cm3": 9.38, "formation_energy_eV_per_atom": -0.662, "band_gap_eV": 0.0, "magnetic_order": "antiferromagnetic", "net_spin_moment_μB_per_formula_unit": 0.0, "largest_atomic_spin_moment_μB": 0.77}, "notes_on_the_results": {"notes": ["Relaxed Ru₂VSi: space group Fm-3m, 4 atoms in the primitive cell, 12.45 Å³ per atom, 9.38 g/cm³", "Neighbours: Ru has 4 V at 2.53 Å, 4 Si at 2.53 Å and 6 Ru at 2.92 Å. V has 8 Ru at 2.53 Å and 6 Si at 2.92 Å. Si has 8 Ru at 2.53 Å and 6 V at 2.92 Å.", "Formation energy: −0.662 eV per atom, from hcp Ru (space group P6_3/mmc), bcc V (space group Im-3m) and Si (space group Fd-3m).", "Magnetism: antiferromagnetic, with no net moment. Spins are opposed in 2/3 of the V–V pairs at 4.13 Å and in none at 5.84 Å. The spins form alternating (100) layers, 2.9 Å apart. The moments within atomic spheres, whose radii are about 0.4 of each atom's shortest bond and so grow with it, are V ±0.77 μB.", "This is the lowest state found from five collinear starts. On the structure relaxed from parallel spins, rougher runs with fewer k-points give the states these energies in meV per V, by the share of V–V pairs that are opposed: this order (2/3 at 4.13 Å and none at 5.84 Å), −12.3; parallel, 0; half at 4.13 Å and all at 5.84 Å, 0.0; 2/3 at 4.13 Å and 1/3 at 5.84 Å, +4.0. With each relaxed and with the full k-points, this state lies 14.5 meV per V below parallel spins. The list leaves out the state without moments, which lies at +53.", "Band gap (revPBE+D3): none, so it is a metal. The density of states at the Fermi level, averaged over about 0.1 eV, is 0.54 per eV per atom."]}, "run_times": {"this_calculation": ["The learned potential PET-OMat, first guess at the structure, which DFT may not use (4 atoms): 7 s on 4 vCPUs (Intel Xeon).", "revPBE+D3 single point, 9 runs: from 5 s (4 atoms, 9×9×9 k-mesh, light settings) to 29 s (8 atoms, 2,048 k-points, spin-polarised) on 4 vCPUs, summing to 1.8 min.", "revPBE+D3 relaxation, 2 runs (4 atoms, spin-polarised): 17 s (9×9×9 k-mesh, 5 steps) and 32 s (16×16×16 k-mesh, 4 steps) on 4 vCPUs (Intel Xeon).", "revPBE+D3 relaxation (8 atoms, 2,048 k-points, spin-polarised, 4 steps): 21 s on 16 vCPUs (AMD EPYC).", "revPBE+D3 single point with band energies (8 atoms, 2,048 k-points, bands at 207 k-points, spin-polarised): 27 s on 16 vCPUs (AMD EPYC).", "s-dftd3, D3 dispersion energies at several volumes (4 atoms): 1 s on 4 vCPUs (Intel Xeon).", "Together these used 24 vCPU-minutes."]}}